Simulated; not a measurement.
{"formula": "KGeWO5", "space_group": "C2/c", "property": "orbital make-up of the electronic states", "method": {"name": "r²SCAN+U (U = 3 eV on W), with Löwdin's projections of the states", "program": "our DFT code", "known_error": "In our tests on eleven compounds of Cr to Ni, VASP's U, which acts on other orbitals than our DFT code's, gave the d states 1 to 9 points more of the valence edge, in one made the lowest empty state another band's, and moved the d states' centre up by up to 0.4 eV and the anion's p down by up to 0.6 in the five where those were compared, while another choice of orbitals often changes a share by 10 to 60% of itself."}, "notes": ["Our DFT code projects the states on free atoms' orbitals, made orthogonal by Löwdin's method, and our own script averages over energy, so counts and shares are approximate.", "A shell's centre is the mean energy of the middle 80% of its filled states, over all its element's atoms, and its marks are the means around their 10% and 90% points. Its count includes its share of the bonds, so a formally empty shell has one too.", "What a shell has below the lowest energy that is counted, as in the 2s bands of N, O and F, is left out, so its count can be short.", "Energies are from the valence-band top, and states are counted down to −12 eV, or −17 for K 3p and Ge 4s. A shell may have gaps between its marks, so its centre is a mean and needn't be a level. Weight in a distant band can pull a mark far out, and the centre too.", "The U lowers the filled states of the shell that it acts on and raises the empty ones, so these figures depend on its size.", "The shares of the highest filled and the lowest empty state are means over any states that are degenerate with them. Those within 0.3 eV can differ, since a flatter band nearby can outweigh that state.", "The rest of the states lies in shells that aren't named, such as most elements' outer s, or in no orbital, as between the atoms. Most metals' empty p shells aren't projected on, so their neighbours' counts and shares take in part of that weight.", "These states are calculated without spin–orbit coupling, which would split W 5d.", "The remaining notes are on the crystal's structure and ground state.", "The gap in r²SCAN+U may be too narrow, but a U on Mo or W can also open a gap in a crystal that is really a metal.", "The magnetic orders were compared without spin–orbit coupling, which is strong on W, and can change which is lowest.", "r²SCAN+U can choose the wrong magnetic order, or give one to a crystal that really has none.", "A U can give moments to a compound with one d electron that really has none, as it does the metal SrVO₃, and VO₂, whose ions really pair."], "caution": "The crystal's structure or ground state is in some doubt; see the notes after the results.", "values": {"filled_shells": {"K 3p": {"electrons_per_atom": 6.0, "centre_eV": -12.47, "lower_mark_eV": -12.5, "upper_mark_eV": -12.4}, "Ge 4s": {"electrons_per_atom": 0.5, "centre_eV": -9.19, "lower_mark_eV": -9.6, "upper_mark_eV": -6.6}, "Ge 4p": {"electrons_per_atom": 0.9, "centre_eV": -5.97, "lower_mark_eV": -7.2, "upper_mark_eV": -3.4}, "W 5d": {"electrons_per_atom": 3.2, "centre_eV": -5.16, "lower_mark_eV": -7.8, "upper_mark_eV": -0.4}, "O 2p": {"electrons_per_atom": 5.0, "centre_eV": -4.28, "lower_mark_eV": -7.3, "upper_mark_eV": -2.6}}, "shares_within_0.3_eV_of_the_valence_band_top_percent": {"W 5d": 53, "O 2p": 40, "Ge 4p": 2, "Ge 4s": 1, "the rest": 4}, "shares_within_0.3_eV_of_the_conduction_band_bottom_percent": {"W 5d": 72, "O 2p": 21, "Ge 4p": 3, "Ge 4s": 1, "the rest": 3}, "shares_of_the_highest_filled_state_percent": {"W 5d": 53, "O 2p": 42, "Ge 4p": 2, "the rest": 3}, "shares_of_the_lowest_empty_state_percent": {"W 5d": 75, "O 2p": 17, "Ge 4p": 6, "the rest": 3}}, "structure": {"cell": {"a": 6.985, "b": 9.245, "c": 7.452, "beta": 115.26}, "sites": [["K", "4e", 0, 0.33, 0.25], ["Ge", "4e", 0, 0.6914, 0.25], ["W", "4a", 0, 0, 0], ["O", "4e", 0, 0.0484, 0.25], ["O", "8f", 0.0879, 0.2008, 0.6054], ["O", "8f", 0.2037, 0.4266, 0.8985]], "relaxed_in": "r²SCAN+U (U = 3 eV on W)", "starting_structure": "a calculated one from the Alexandria database"}, "ground_state": {"method": "r²SCAN+U", "program": "our DFT code", "energy_above_hull_meV_per_atom": 52, "magnetic_order": "antiferromagnetic"}, "notes_on_the_results": {"notes": ["The highest energy at which K 3p holds most of the states is −12.38 eV, and the next band begins 2.50 eV above that.", "The remaining notes are on the crystal's structure and ground state.", "The electrons with a U may settle in several states, and this is the lowest that a search found in this cell."]}, "run_times": {"this_property": ["Our DFT code, r²SCAN+U single point with density of states (32 atoms, 48 k-points, 486-point k-mesh for the density of states, spin-polarised): 5.2 min on 16 vCPUs (Intel Xeon)."]}}